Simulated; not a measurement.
{"fragment": "CH3N(CH)CH2", "formula": "C3H6N", "face": "Mo(110)", "about": "Part of a network of reactions for the thermal atomic layer deposition of Mo on itself. The slab was cut from the crystal at rev-vdW-DF2's lattice (a = 3.149 Å), and is 6.7 Å thick, with its lowest 50% of atoms held. In rev-vdW-DF2's tests of this slab with Cl, CO and an adatom, a finer k-mesh than the energies' moved an energy of adsorption by up to 0.03 eV (1.5%), a wider cell (where the site was the same) by 0.02 eV (0.8%), and more held layers by 0.02 eV (0.9%), where the percentages are of those energies' mean size. ", "method": "Plane-wave PAW DFT. rev-vdW-DF2 made the structures and vibrations, from starts that learned potentials proposed, and r²SCAN+rVV10, optB88-vdW and RPBE are single points on those structures. optB88-vdW is close kin to rev-vdW-DF2, so their agreement shows little, and RPBE has no dispersion, so it binds large fragments too weakly. A star marks what is adsorbed. Each fragment is alone in its cell on a clean face, where a film that grows is crowded and rough. Energies are electronic, with no zero-point energy unless they say so. The slab is Mo64, with its lowest 32 atoms held, in a cell of 1.12 nm² by 25 Å, with a dipole correction. Its k-mesh is 2×2 shifted for structures and 3×3 for energies, which are extrapolated from a Gaussian smearing of 0.2 eV. Each energy had a search for lower electronic states. rev-vdW-DF2's also tested for a magnet, and the other methods have spin only where it found one. Free molecules and solids were relaxed in rev-vdW-DF2 too, in cells and meshes of their own, and each method has one cutoff for them and the slab. Atoms count as bonded within 1.22 times the sum of their covalent radii plus 0.1 Å, and hollows of different stacking aren't told apart. Wavenumbers are with the slab held still, so by the reduced mass the stretch of a bond to one of its atoms is too low, by up to about half where that atom is much the lighter.", "search": "The learned potential PET-MAD relaxed 112 starts, which were made by docking it at random sites. It then tried 64 changes to the lowest. Another learned potential relaxed 144 more starts. DFT relaxed 4 of the proposed structures.", "known_errors": ["Against 9 binding energies of H, O and small molecules on Ru, Rh and Ir, derived from measurements, the mean absolute error was 0.33 eV (29% of the mean size) in rev-vdW-DF2, 0.49 (43%) in r²SCAN+rVV10, 0.33 (29%) in optB88-vdW and 0.29 (25%) in RPBE. In rev-vdW-DF2, all of them were too strong. RPBE's error is mostly that of NH₃ and two alkanes, which it binds too weakly or not at all. In rev-vdW-DF2, 7 differences between them of over 0.2 eV (0.61 on average) were 25% off, and 100% had the right sign. So rev-vdW-DF2 missed our pass mark (0.2 eV and 25%, with differences under 50% off and 85% right in sign). Trends between faces are barely tested. No measured case had a halogen, a precursor or a large ligand, or was on Mo or a compound.", "A random 75 early fragments were searched again, about three times as hard and from another seed. In rev-vdW-DF2 that found a state over 0.1 eV lower (3% of a mean formation energy) in 6 of them, by at most 0.8 eV. The larger ones among them had had about 50 to 65 starts on PET-MAD, where later ones have 112."], "formation_energy_eV": {"reaction": "3 CH4(g) + NH3(g) → CH3N(CH)CH2* + 4.5 H2(g)", "rev-vdW-DF2": 1.93, "r²SCAN+rVV10": 2.19, "optB88-vdW": 2.0, "RPBE": 3.6, "range": "1.67 eV, 69% of their mean size (0.26 eV without RPBE)", "signs": "agree"}, "in_rev-vdW-DF2": {"bonded": "C to 2 Mo; N to 1 Mo; C to 3 Mo", "bonds_to_the_slab_Å": {"C1–Mo(s)": [2.13, 2.25], "N3–Mo(s)": [2.18], "C4–Mo(s)": [2.35, 2.37, 2.62]}, "own_bonds_Å": {"C1–N3": 1.43, "N3–C4": 1.47, "N3–C7": 1.47}, "bader_charge_e": -0.96, "bader_charges_e": {"C1": -0.25, "N3": -1.06, "C4": -0.12, "C7": 0.32}, "work_function_eV": {"clean": 4.84, "with_it": 4.07}, "d_band_centre_of_the_bonded_atoms_when_clean_eV": -0.21, "largest_move_of_a_slab_atom_Å": 0.12, "wavenumbers_cm-1": "100 133 212 220 249 309 343 427 457 511 591 658 780 959 1048 1082 1089 1146 1206 1256 1299 1396 1432 1433 2591 2871 2885 2927 3006 3037", "poses_and_their_eV_above_it_on_the_structures_mesh": [["C to 2 Mo; N to 1 Mo; C to 3 Mo", 0.0], ["C to 3 Mo; H to 1 Mo (×2); N to 1 Mo; C to 2 Mo", 0.02], ["C to 3 Mo; H to 1 Mo; N to 1 Mo; C to 2 Mo", 0.12], ["C to 3 Mo; N to 1 Mo; C to 2 Mo", 0.17]], "structure_Å": "C1 0.00 0.00 1.67; H2 0.87 0.23 2.32; N3 -1.15 0.71 2.12; C4 -2.47 0.15 1.81; H5 -3.24 0.71 2.38; H6 -2.52 -0.92 2.19; C7 -1.05 1.59 3.30; H8 -1.11 0.99 4.22; H9 -1.88 2.32 3.28; H10 -0.10 2.14 3.25; Mo(s) -0.90 1.25 0.02; Mo(s) 0.06 -1.44 0.10; Mo(s) -3.67 1.15 0.03; Mo(s) -2.70 -1.39 0.05"}, "run_times": ["a search for a fragment's poses with the learned potential PET-MAD (74 atoms): 372 s on 16 vCPUs (AMD EPYC).", "relaxations with a learned potential, and not DFT (74 atoms): 20 s on one shared H100.", "rev-vdW-DF2 relaxation of a slab, 5 runs (64 to 74 atoms): 29 to 176 s each on 16 vCPUs (AMD EPYC, Intel Xeon).", "rev-vdW-DF2 single point on a slab, with a search for lower electronic states, 3 runs (64 to 74 atoms): 20 to 337 s each on 16 vCPUs (AMD EPYC).", "r²SCAN+rVV10 single point on a slab, with a search for lower electronic states, 2 runs (64 to 74 atoms): 166 to 536 s each on 16 vCPUs (AMD EPYC, Intel Xeon).", "optB88-vdW single point on a slab, with a search for lower electronic states, 2 runs (64 to 74 atoms): 41 to 60 s each on 16 vCPUs (AMD EPYC).", "RPBE single point on a slab, with a search for lower electronic states, 2 runs (64 to 74 atoms): 44 to 45 s each on 16 vCPUs (AMD EPYC).", "rev-vdW-DF2 force constants of an adsorbate by finite differences in the DFT code, 2 runs (74 atoms): 404 to 468 s each on 16 vCPUs (AMD EPYC)."]}